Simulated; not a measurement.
{"formula": "LaMoN3", "space_group": "R3c", "property": "band gap", "method": {"name": "HSE06, without phonons or spin–orbit coupling, but for the values that name the coupling", "program": "dft", "known_error": "In our tests on 150 semiconductors to which it gave 1 to 4 eV, HSE06 missed the measured gap by 0.3 eV on average, and was up to about 1 eV too narrow in ionic ones."}, "notes": ["HSE06's band edges were sought on its k-mesh, at points where the ground state's bands lie at or near their edges, and where its own levels pointed to a narrower gap. So a place that symmetry doesn't fix is usually taken from those bands, and is only rough.", "In our tests on 16 gaps under 4 eV, HSE06 with the coupling was 0.2 eV narrower than measured on average, and it can be 1 eV narrower in an ionic crystal.", "Coordinates of k are in the reciprocal axes of the conventional cell."], "values": {"band_gap_eV": 1.98, "gap_type": "indirect", "valence_top_at": "zone-boundary point k = (0, 0.5, 1)", "conduction_bottom_at": "near k = (0.42, 0.03, 0.56)", "least_direct_gap_eV": 2.35, "least_direct_gap_at": "near k = (0.36, 0.36, 0)", "band_gap_with_spin_orbit_eV": 1.92}, "structure": {"cell": {"a": 5.694, "c": 14.031}, "sites": [["La", "6a", 0, 0, 0], ["Mo", "6a", 0, 0, 0.247], ["N", "18b", 0.1147, 0.335, 0.3561]], "relaxed_in": "r²SCAN", "starting_structure": "a calculated one from the Materials Project"}, "ground_state": {"method": "r²SCAN", "program": "dft", "energy_above_hull_meV_per_atom": 0, "band_gap_eV": 1.43, "magnetic_order": "none"}, "notes_on_the_results": {"notes": ["The gap with spin–orbit coupling is HSE06's, less the 0.06 eV that the coupling takes from the gap in r²SCAN on this structure."]}, "run_times": {"this_property": ["HSE06 single point with band energies (10 atoms, 5×5×5 k-mesh, bands at 6 k-points): 28 s on 16 vCPUs (AMD EPYC).", "r²SCAN+SOC single point with band energies (10 atoms, 4×4×4 k-mesh, with a search for the band edges over many further k-points): 19 s on 16 vCPUs (AMD EPYC).", "Together these used 13 vCPU-minutes.", "Of these, the runs added for a study of the band edges with spin–orbit coupling (methods run: r²SCAN+SOC) used 5.1 vCPU-minutes.", "A calculation may also rest on runs that weren't added for it."]}}